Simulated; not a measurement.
{"formula": "GdGeSbO6", "space_group": "P312", "property": "band gap", "method": {"name": "HSE06, without phonons or spin–orbit coupling, but for the values that name the coupling", "program": "dft", "known_error": "In our tests on crystals other than halides to which it gave 4 to 6 eV, HSE06 missed 14 measured band gaps by 0.4 eV on average, nearly always too narrow, and 28 edges of absorption by as much, either way."}, "notes": ["The least direct gap is taken within one spin.", "HSE06's band edges were sought on its k-mesh, at points where the ground state's bands lie at or near their edges, and where its own levels pointed to a narrower gap. So a place that symmetry doesn't fix is usually taken from those bands, and is only rough.", "That is with the moments along c, and is only an estimate, since a magnet's band edges may be other states in the two methods.", "Coordinates of k are in the reciprocal axes of the conventional cell.", "The remaining notes are on the crystal's structure and ground state.", "r²SCAN can choose the wrong magnetic order, or give one to a crystal that really has none."], "caution": "The crystal's structure or ground state is in some doubt; see the notes after the results.", "values": {"band_gap_eV": 5.43, "gap_type": "indirect", "valence_top_at": "near k = (0.24, 0.15, 0.02)", "conduction_bottom_at": "Γ", "least_direct_gap_eV": 5.66, "least_direct_gap_at": "Γ", "band_gap_with_spin_orbit_eV": 5.43}, "structure": {"cell": {"a": 5.091, "c": 4.984}, "sites": [["Gd", "1a", 0, 0, 0], ["Ge", "1d", "1/3", "2/3", 0.5], ["Sb", "1f", "2/3", "1/3", 0.5], ["O", "6l", 0.0118, 0.3726, 0.2848]], "relaxed_in": "r²SCAN", "starting_structure": "a calculated one, made by putting other elements into a structure from the Materials Project or the Crystallography Open Database and relaxing it with the learned potential PET-OMat"}, "ground_state": {"method": "r²SCAN", "program": "dft", "energy_above_hull_meV_per_atom": 0, "band_gap_eV": 4.29, "band_gap_with_spin_orbit_eV": 4.29, "magnetic_order": "ferromagnetic", "kind_of_order_is_decided_in_this_method": false}, "notes_on_the_results": {"notes": ["Both edges belong to the majority spin.", "Spin–orbit coupling doesn't change the gap in r²SCAN on this structure, and so is taken not to change HSE06's.", "The remaining notes are on the crystal's structure and ground state.", "The magnetic order is undecided, since the lowest states are too close to rank with confidence.", "The gap depends on the order: in r²SCAN and on the same k-points, another state, with opposed spins and no net moment, has a gap that is 0.07 eV wider."]}, "run_times": {"this_property": ["HSE06 single point with band energies (9 atoms, 4×4×4 k-mesh, bands at 2 k-points, spin-polarised): 24 s on 16 vCPUs (AMD EPYC)."]}}